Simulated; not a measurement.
{"formula": "Cd", "space_group": "P6_3/mmc", "property": "relaxed structure and ground state", "method": {"name": "LDA", "program": "dft", "in_general": "The crystal is relaxed with density functional theory in a plane-wave PAW code, using LDA, the local density approximation, with spin. DFT starts from a learned potential's guess (PET-MAD or PET-OMat) where that lies near the starting structure, and from the starting structure too where the guess goes far. A few collinear magnetic orders are tried wherever a moment survives, and the relaxation keeps the starting symmetry unless such an order lowers it. All this is at 0 K, for perfectly ordered crystals, without zero-point energy, spin–orbit coupling, a Hubbard U or long-range dispersion forces."}, "structure": {"cell": {"a": 2.919, "c": 5.407}, "sites": [["Cd", "2c", "1/3", "2/3", 0.25]], "relaxed_in": "LDA", "starting_structure": "a measured one from the Crystallography Open Database", "before_relaxation": {"space_group": "P6_3/mmc", "cell": {"a": 2.979, "c": 5.618}, "sites": [["Cd", "2c", "1/3", "2/3", 0.25]]}}, "values": {"volume_Å3_per_atom": 19.94, "density_g_per_cm3": 9.36, "formation_energy_eV_per_atom": 0.0, "band_gap_eV": 0.0, "magnetic_order": "none"}, "measured": ["Measured at an unlisted temperature: a = 2.979 Å and c = 5.618 Å (Wyckoff, Crystal Structures, volume 1, 1963; COD 9008490). The relaxed volume is 7.6% smaller."], "notes_on_the_results": {"notes": ["Relaxed Cd: space group P6_3/mmc, 2 atoms in the primitive cell, 19.94 Å³ per atom, 9.36 g/cm³", "Neighbours: Cd has 12 Cd (6 at 2.92 and 6 at 3.19 Å) [anticuboctahedron].", "Formation energy: 0.000 eV per atom, from hcp Cd (space group P6_3/mmc).", "Magnetism: no moments. No lower state came from starting with parallel spins.", "Band gap (LDA): none, so it is a metal. The density of states at the Fermi level, averaged over about 0.1 eV, is 0.21 per eV per atom."]}, "run_times": {"this_calculation": ["LDA single point, 3 runs (2 atoms): from 1 s (256 k-points, spin-polarised) to 2 s (1,568 k-points, spin-polarised, light settings) on 4 vCPUs (AMD EPYC), summing to 4 s.", "LDA relaxation, 3 runs (2 atoms): from 7 s (2,890 k-points, 7 steps) to 35 s (2,601 k-points, 17 steps) on 4 vCPUs, summing to 60 s.", "LDA single point with band energies (2 atoms, 1,568 k-points, bands at 372 k-points): 2 s on 4 vCPUs (AMD EPYC).", "Together these used 4.4 vCPU-minutes."]}}